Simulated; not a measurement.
{"formula": "MgPt2Zn", "space_group": "P4/mmm", "property": "optical response and colour of a metal", "method": {"name": "r²SCAN", "program": "dft", "known_error": "In our tests on 21 metals, its reflectance near 633 nm missed the measured one by 4 percentage points in the median, but by 19 to 28 in copper, TiN and AuAl₂, and in an earlier test by 38 in VN."}, "notes": ["The spectrum is that of independent particles, without local fields or spin–orbit coupling. The free electrons' damping isn't calculated, but taken as 0.1 eV. The transitions between bands are smeared by 0.1 eV, and their lifetimes, which would smooth peaks and dips, are left out.", "A reflectance is a flat surface's at normal incidence, and the colour is that of its mirror reflection in daylight. They and ε are means over polarisations. The film is free-standing and has that mean ε, and the sunlight is AM1.5G. The sphere is far smaller than the wavelength, and a value for a range is a mean over photon energy.", "The lowest plasmon is taken as the first energy at which ε₁ rises through zero with an ε₂ under 2, or under 5 if that zero is sharp. The strongest peak of energy loss can lie far higher. Over 8 eV ε₁ often grazes zero, so the plasmon can be many eV wide, and another zero could have counted. Its energy hasn't been tested against measurement."], "caution": "The crystal's structure or ground state is in some doubt; see the notes after the results.", "structure": {"cell": {"a": 2.912, "c": 6.984}, "sites": [["Mg", "1a", 0, 0, 0], ["Pt", "2h", 0.5, 0.5, 0.2619], ["Zn", "1b", 0, 0, 0.5]], "relaxed_in": "r²SCAN", "starting_structure": "a calculated one from the Alexandria database"}, "values": {"unscreened_plasma_energy_of_free_electrons_eV": 7.16, "least_unscreened_plasma_energy_over_polarisations_eV": 6.77, "polarisation_of_plasmon_and_onset": "along c", "lowest_plasmon_eV": 15.39, "interband_onset_eV": null, "reflectance_percent": {"450 nm": 52, "550 nm": 58, "633 nm": 60, "650 nm": 61}, "permittivity_at_633_nm": {"ε1": -6.9, "ε2": 16}, "interband_ε2": {"0.5 eV": 7.9, "0.75 eV": 11, "1 eV": 15, "1.25 eV": 17, "1.5 eV": 19, "2 eV": 15, "3 eV": 11, "5 eV": 6.3}, "plasmonic_quality_−ε1/ε2_at_633_nm": 0.43, "colour_CIELAB": {"L*": 81, "a*": 0, "b*": 5, "C*": 5}, "sunlight_absorbed_by_an_opaque_piece_percent": 34, "daylight_through_a_10_nm_film_percent": 29, "width_of_hyperbolic_range_eV": 0.0, "absorption_of_a_small_sphere_in_water_um2_per_um3": {"400 to 700 nm": 19, "700 to 1350 nm": 5.8}, "mean_interband_ε2_from_800_to_2500_nm": 15}, "ground_state": {"method": "r²SCAN", "program": "dft", "energy_above_hull_meV_per_atom": 5, "magnetic_order": "none"}, "notes_on_the_results": {"notes": ["The free electrons' plasma energy is 7.16 eV (6.8 across c and 7.9 along c). The plasmon is given for light polarised along c, where the crystal conducts best. That polarisation's ε₁ first rises through zero at 4.71 eV, but with an ε₂ of 4.9 that is too damped to count as a plasmon. With such a loss a zero counts only if its width is under a fifth of its energy, and this one's width is 1.84 eV. The lowest zero that is sharp, or has little loss, is the plasmon at 15.39 eV.", "Up to 8 eV, the mean ε₂ of the transitions between bands has a local peak of 19 at 1.5 eV. For light polarised along c, the ε₂ of the transitions between bands is already over 1 at 0.3 eV, the lowest energy that is looked at, so no onset is given. A clear window, in which it stays under 1 just above the plasmon, is looked for only where the plasmon lies under 5 eV.", "At 633 nm, by axis, ε is −3.0 + 17i across c and −15 + 15i along c. Depending on the polarisation, it reflects 54% across c and 72% along c, a contrast of 18 points.", "The absorption of a small sphere of it in water has no strong, clear peak between 0.5 and 5 eV, but rises to 67 μm² per μm³ by 5 eV. The sphere's plasmon needs ε₁ near −3.5 and a small ε₂.", "From 7.12 eV to 7.90 eV, ε₁ is negative for one polarisation and positive for another, and that is the widest of several such stretches. But to count as hyperbolic it has to be larger in size than ε₂ in both, and no such range is 0.05 eV wide. Within that stretch it comes nearest at 7.63 eV, where ε is −0.36 + 3.3i across c and 0.38 + 3.4i along c.", "The remaining notes are on the crystal's structure and ground state.", "The crystal lies 5 meV per atom above another structure of this formula, one from OQMD in space group I4/mmm."]}, "run_times": {"this_property": ["r²SCAN single point with independent-particle optics (4 atoms, 968 k-points, 484-point k-mesh for the optics, 59 bands, k·p interpolation between the k-points): 48 s on 4 vCPUs (Intel Xeon)."]}}